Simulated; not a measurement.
{"material": "amorphous Al₀.₆Sr₀.₄O₁.₃ on Ge", "family": "amorphous insulators on silicon, germanium and other cubic channels", "design": {"channel": "Ge", "host": "Al", "guest": "Sr", "share": 0.4, "nitrogen": 0}, "what": "one cell of amorphous Al₀.₆Sr₀.₄O₁.₃", "formula": "Al30Sr20O65", "method": "Quenched from the melt with the learned potential PET-MAD, which also gave the vibrations, and relaxed with its cell in r²SCAN (our DFT code). The gap with vibrations is from one snapshot, so its difference from the gap at rest is noisy. A gap is at Γ. It passes over one filled level for every 20 anions, and up to as many empty ones that are spread over fewer than ten atoms. Our DFT code is version 0.2.0, and VASP is version 6.6.1, in our patched build r10. PET-MAD gives forces in two ways, as the gradient of its energy and by a quicker direct prediction, which needn't agree with it. This cell was quenched with the gradient, and the glasses in the method's own check against measurements with the direct forces. The optical permittivity is from r²SCAN in VASP.", "check_against_measurements": {"summary": "This method failed its check, against internal photoemission from one group on 12 channels and photoemission from seven groups on silicon. Between channels, a change in the insulator's conduction edge over the channel's valence edge was 0.68 eV off (root mean square), where 0.5 was allowed and predicting no change gives 0.70. A change of insulator was 0.69 eV off for electrons, against 0.64, and 0.87 for holes, against 0.92. Without silica, both were about twice as far off as predicting no change. Against internal photoemission, the conduction edges of insulators other than silica lay 0.5 eV too low on silicon, on average, and 0.5 eV too high on germanium. Barriers for holes were 0.7 eV too high on average, and Al₂O₃'s and HfO₂'s on silicon 0.9 to 2.3 eV too high. Nine of the alloy channels weren't compared, SiGe among them. The channel's gap, which the barrier for electrons subtracts, is unchecked, as are the density, the permittivity and the bonds.", "properties": {}}, "caveats": ["By our own rule, a cell is partly crystallised if its cations' strongest Bragg peak is over half a perfect crystal's. Glassy ones have 0.15 to 0.4 of it, and some lie between.", "The hybrid's gaps of these glasses can miss those of real films by about 2 eV either way. Silica's is 9.9 eV against a measured 8.9 (Afanas'ev and Stesmans, 2000)."], "quench_ps": 13.8, "partly_crystallised": false, "density_g_cm3": 3.438, "optical_permittivity_zz": 2.729, "gap_ev": {"r2scan": 3.911, "hse06": 4.932, "dielectric_dependent_pbe0": 6.762, "dielectric_dependent_pbe0_with_vibrations": 6.619}, "cations": {"Al": {"anions_around": 4.033, "median_bond_angstrom": 1.764}, "Sr": {"anions_around": 6.3, "median_bond_angstrom": 2.582}}, "largest_force_left_ev_angstrom": 0.05, "structure_from_learned_potential": {"lattice_angstrom": [[12.025, 0.0, 0.0], [0.0, 12.025, 0.0], [0.0, 0.0, 12.025]], "sites_fractional": [["O", 0.8027, 0.3557, 0.7429], ["Sr", 0.2146, 0.7547, 0.0103], ["Sr", 0.7848, 0.9751, 0.7908], ["O", 0.2986, 0.9407, 0.3987], ["Sr", 0.439, 0.514, 0.593], ["O", 0.0297, 0.7085, 0.9412], ["Sr", 0.4627, 0.0714, 0.5965], ["Al", 0.158, 0.4079, 0.0877], ["O", 0.323, 0.2432, 0.3893], ["O", 0.2642, 0.1684, 0.92], ["O", 0.5905, 0.2529, 0.6246], ["O", 0.5553, 0.1027, 0.3805], ["O", 0.5167, 0.511, 0.2059], ["O", 0.4055, 0.399, 0.7991], ["O", 0.4769, 0.1057, 0.9874], ["Sr", 0.0556, 0.2264, 0.2714], ["Sr", 0.5352, 0.815, 0.8659], ["O", 0.2925, 0.3365, 0.0825], ["O", 0.561, 0.5624, 0.7646], ["Sr", 0.3813, 0.0633, 0.2704], ["Al", 0.0509, 0.0028, 0.878], ["Al", 0.2303, 0.6026, 0.481], ["Al", 0.2241, 0.2085, 0.0485], ["Sr", 0.3366, 0.4066, 0.276], ["Al", 0.8542, 0.4096, 0.1125], ["O", 0.9517, 0.477, 0.6388], ["Al", 0.4958, 0.5963, 0.0921], ["Al", 0.2708, 0.3128, 0.5082], ["Al", 0.2058, 0.8475, 0.337], ["Sr", 0.9575, 0.2338, 0.6086], ["O", 0.3805, 0.6772, 0.1555], ["O", 0.1409, 0.0223, 0.7626], ["O", 0.1825, 0.7867, 0.7854], ["O", 0.7786, 0.8853, 0.5756], ["O", 0.3567, 0.6446, 0.8359], ["Al", 0.9796, 0.2488, 0.9411], ["O", 0.6642, 0.9473, 0.9585], ["O", 0.5461, 0.2773, 0.2193], ["O", 0.9617, 0.8981, 0.8264], ["Sr", 0.7634, 0.0517, 0.4705], ["O", 0.5902, 0.7086, 0.5651], ["Al", 0.2492, 0.6597, 0.7385], ["O", 0.4756, 0.9302, 0.1262], ["O", 0.3089, 0.9382, 0.6321], ["Al", 0.6286, 0.1574, 0.2631], ["O", 0.784, 0.1371, 0.6746], ["O", 0.871, 0.3206, 0.0006], ["O", 0.1621, 0.2449, 0.5754], ["Sr", 0.5339, 0.2942, 0.4441], ["Al", 0.3958, 0.6656, 0.3063], ["Al", 0.3778, 0.0839, 0.8828], ["Al", 0.9789, 0.979, 0.3407], ["O", 0.1219, 0.9491, 0.9948], ["O", 0.0868, 0.6155, 0.4962], ["O", 0.4956, 0.5093, 0.9798], ["Al", 0.6166, 0.4074, 0.2135], ["O", 0.6982, 0.7466, 0.7472], ["Al", 0.1382, 0.9869, 0.1325], ["Al", 0.7044, 0.2515, 0.7197], ["O", 0.9855, 0.0941, 0.4342], ["O", 0.8581, 0.3544, 0.4799], ["Sr", 0.4847, 0.301, 0.0006], ["Sr", 0.9245, 0.7737, 0.5006], ["O", 0.2555, 0.4575, 0.4726], ["O", 0.2173, 0.1114, 0.155], ["Al", 0.2494, 0.9228, 0.7619], ["Al", 0.9972, 0.5722, 0.9795], ["O", 0.8466, 0.9253, 0.3245], ["O", 0.7075, 0.4238, 0.1048], ["O", 0.2012, 0.8687, 0.193], ["O", 0.6785, 0.4206, 0.3449], ["O", 0.8966, 0.3637, 0.2471], ["Sr", 0.7104, 0.4558, 0.9], ["O", 0.4145, 0.1615, 0.7634], ["Al", 0.0256, 0.7701, 0.8094], ["O", 0.6047, 0.289, 0.8286], ["Sr", 0.83, 0.9799, 0.1162], ["O", 0.091, 0.2774, 0.0415], ["O", 0.6559, 0.0747, 0.1501], ["Sr", 0.6509, 0.622, 0.3896], ["O", 0.9254, 0.5383, 0.1051], ["O", 0.9096, 0.5217, 0.8737], ["O", 0.5017, 0.7682, 0.309], ["Sr", 0.2212, 0.3054, 0.7683], ["O", 0.0162, 0.027, 0.2054], ["Al", 0.9276, 0.4203, 0.7758], ["O", 0.4362, 0.5673, 0.4033], ["O", 0.5705, 0.7185, 0.0683], ["Al", 0.8377, 0.4875, 0.5389], ["O", 0.1411, 0.416, 0.2316], ["Al", 0.4835, 0.2871, 0.7296], ["O", 0.1342, 0.5216, 0.0063], ["O", 0.3896, 0.3174, 0.5982], ["O", 0.262, 0.7048, 0.3668], ["O", 0.3025, 0.6635, 0.598], ["O", 0.5578, 0.9181, 0.6642], ["Al", 0.6542, 0.6262, 0.6758], ["Al", 0.4456, 0.53, 0.8473], ["Al", 0.6606, 0.8265, 0.627], ["Al", 0.4941, 0.7966, 0.1651], ["O", 0.7072, 0.5217, 0.5925], ["Al", 0.5707, 0.0137, 0.0481], ["O", 0.16, 0.5462, 0.7236], ["O", 0.8538, 0.5928, 0.4367], ["Sr", 0.4136, 0.8161, 0.5195], ["O", 0.7503, 0.2016, 0.3279], ["O", 0.3543, 0.9401, 0.8634], ["Sr", 0.1635, 0.037, 0.5383], ["Sr", 0.9998, 0.5402, 0.3021], ["Al", 0.0506, 0.5849, 0.6366], ["O", 0.0192, 0.3104, 0.8103], ["O", 0.0743, 0.8778, 0.3962], ["Al", 0.7987, 0.3345, 0.3508], ["O", 0.9585, 0.1063, 0.9246], ["O", 0.9887, 0.7071, 0.6842]]}, "structure_after_r2scan": {"lattice_angstrom": [[12.173, 0.193, -0.019], [0.193, 12.003, 0.017], [-0.019, 0.017, 11.908]], "sites_fractional": [["O", 0.8059, 0.355, 0.7434], ["Sr", 0.21, 0.7468, 0.0115], ["Sr", 0.7775, 0.9697, 0.7855], ["O", 0.2989, 0.9407, 0.397], ["Sr", 0.4373, 0.5077, 0.5937], ["O", 0.0249, 0.7105, 0.9402], ["Sr", 0.4516, 0.0733, 0.5928], ["Al", 0.1566, 0.4081, 0.0886], ["O", 0.3291, 0.2429, 0.3866], ["O", 0.2641, 0.1706, 0.9151], ["O", 0.594, 0.2567, 0.6231], ["O", 0.5609, 0.103, 0.376], ["O", 0.5131, 0.5082, 0.206], ["O", 0.4079, 0.3992, 0.7971], ["O", 0.4716, 0.1045, 0.9961], ["Sr", 0.0588, 0.2275, 0.2736], ["Sr", 0.5333, 0.8147, 0.8657], ["O", 0.2907, 0.3345, 0.0816], ["O", 0.5556, 0.5653, 0.7622], ["Sr", 0.3847, 0.064, 0.2699], ["Al", 0.0468, 0.0048, 0.8784], ["Al", 0.2292, 0.602, 0.4817], ["Al", 0.2247, 0.2078, 0.0464], ["Sr", 0.3356, 0.4079, 0.2741], ["Al", 0.8554, 0.4148, 0.115], ["O", 0.9518, 0.48, 0.6389], ["Al", 0.4951, 0.5949, 0.0913], ["Al", 0.2736, 0.3098, 0.5071], ["Al", 0.2076, 0.8475, 0.3375], ["Sr", 0.9597, 0.2289, 0.6115], ["O", 0.3808, 0.6782, 0.1554], ["O", 0.1352, 0.0227, 0.7619], ["O", 0.1794, 0.7883, 0.7873], ["O", 0.7739, 0.8832, 0.5743], ["O", 0.3504, 0.6421, 0.8404], ["Al", 0.9809, 0.2524, 0.9431], ["O", 0.6572, 0.9446, 0.9515], ["O", 0.5518, 0.2778, 0.2127], ["O", 0.9582, 0.9034, 0.8266], ["Sr", 0.761, 0.0531, 0.4719], ["O", 0.5891, 0.7096, 0.5617], ["Al", 0.2456, 0.6593, 0.7398], ["O", 0.4842, 0.9312, 0.1339], ["O", 0.3075, 0.9369, 0.6364], ["Al", 0.6333, 0.1567, 0.2587], ["O", 0.7867, 0.1368, 0.6734], ["O", 0.8723, 0.3266, 0.0014], ["O", 0.1664, 0.2425, 0.5729], ["Sr", 0.5347, 0.2934, 0.4406], ["Al", 0.3968, 0.663, 0.3076], ["Al", 0.3791, 0.0834, 0.8854], ["Al", 0.9825, 0.9822, 0.3421], ["O", 0.1208, 0.9463, 0.993], ["O", 0.0868, 0.6148, 0.4946], ["O", 0.4988, 0.5065, 0.9789], ["Al", 0.6178, 0.4076, 0.2123], ["O", 0.6933, 0.7454, 0.7459], ["Al", 0.1397, 0.9864, 0.1309], ["Al", 0.7078, 0.254, 0.7184], ["O", 0.987, 0.097, 0.4357], ["O", 0.8586, 0.3525, 0.4822], ["Sr", 0.4836, 0.2995, 0.9992], ["Sr", 0.9218, 0.7761, 0.4936], ["O", 0.2579, 0.456, 0.474], ["O", 0.2182, 0.1083, 0.1524], ["Al", 0.2461, 0.9239, 0.7664], ["Al", 0.9938, 0.5749, 0.9791], ["O", 0.8544, 0.9267, 0.3258], ["O", 0.7109, 0.4332, 0.1084], ["O", 0.1995, 0.8648, 0.1922], ["O", 0.6778, 0.4174, 0.346], ["O", 0.8979, 0.3646, 0.2497], ["Sr", 0.7103, 0.4558, 0.9017], ["O", 0.4258, 0.1584, 0.7684], ["Al", 0.0238, 0.7743, 0.8084], ["O", 0.6088, 0.2893, 0.8293], ["Sr", 0.8391, 0.9848, 0.1155], ["O", 0.092, 0.2795, 0.0426], ["O", 0.6627, 0.0735, 0.1449], ["Sr", 0.6495, 0.6181, 0.3897], ["O", 0.9251, 0.5415, 0.1066], ["O", 0.9073, 0.5246, 0.8735], ["O", 0.5002, 0.7633, 0.3114], ["Sr", 0.2209, 0.3138, 0.7661], ["O", 0.0197, 0.0298, 0.2059], ["Al", 0.9266, 0.4221, 0.7757], ["O", 0.4367, 0.5622, 0.4045], ["O", 0.5677, 0.7155, 0.0674], ["Al", 0.8377, 0.4873, 0.5397], ["O", 0.1406, 0.4155, 0.2338], ["Al", 0.4878, 0.2842, 0.73], ["O", 0.1312, 0.5244, 0.0087], ["O", 0.3902, 0.3094, 0.5992], ["O", 0.2636, 0.7038, 0.3683], ["O", 0.3002, 0.6612, 0.5997], ["O", 0.5538, 0.9202, 0.6582], ["Al", 0.6499, 0.6262, 0.6747], ["Al", 0.4448, 0.5298, 0.8472], ["Al", 0.6569, 0.8262, 0.6234], ["Al", 0.4939, 0.7947, 0.1668], ["O", 0.7083, 0.5213, 0.5942], ["Al", 0.5727, 0.0119, 0.0493], ["O", 0.1583, 0.5473, 0.7245], ["O", 0.8519, 0.5923, 0.4364], ["Sr", 0.4109, 0.8131, 0.5224], ["O", 0.7531, 0.2005, 0.324], ["O", 0.3525, 0.941, 0.8661], ["Sr", 0.162, 0.0329, 0.5388], ["Sr", 0.9986, 0.5406, 0.3036], ["Al", 0.0486, 0.5864, 0.6361], ["O", 0.0208, 0.3124, 0.8111], ["O", 0.0785, 0.8804, 0.3991], ["Al", 0.8001, 0.3321, 0.3518], ["O", 0.9599, 0.1106, 0.9316], ["O", 0.9889, 0.712, 0.6819]]}, "run_times": ["r²SCAN and HSE06 on the channel's crystal in our DFT code (8 atoms): 44 s on 16 vCPUs (Intel Xeon).", "melt and quench of the insulator on the channel with PET-MAD, 10 runs (242 atoms): 986 to 2,566 s each on 16 vCPUs (AMD EPYC).", "r²SCAN relaxation of the stack in our DFT code, 10 runs (242 atoms): 253 to 791 s each on 16 vCPUs (AMD EPYC, Intel Xeon).", "melt, quench and vibrations of the glass with PET-MAD, on its energy's gradient, 6 runs (115 atoms): 4,241 to 4,320 s each on 4 vCPUs (AMD EPYC).", "r²SCAN relaxation of the glass in our DFT code, 6 runs (115 atoms): 135 to 462 s each on 16 vCPUs (AMD EPYC, Intel Xeon).", "levels of the glass in our DFT code, once with HSE06 and twice with dielectric-dependent PBE0, 6 runs (115 atoms): 207 to 743 s each on 16 vCPUs (AMD EPYC, Intel Xeon)."]}